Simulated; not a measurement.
{"formula": "K2PmTbSe4", "space_group": "P2/m", "property": "effective masses", "method": {"name": "r²SCAN+rVV10 without spin–orbit coupling or phonons, as the bare bands' conductivity masses, averaged over each edge's carriers at 300 K", "program": "Our DFT code and BoltzTraP2 26.3.1", "known_error": "We have no test with 4f electrons in the core, and in our tests against HSE06 with spin–orbit coupling, r²SCAN's mean masses were 8% off for the electrons of 12 semiconductors and 13% off for the holes of nine, which were mostly too light."}, "notes": ["A carrier's mass is the harmonic mean over directions.", "The distance to the next band is the least at one k-point, among the states within 0.1 eV of the edge.", "Real 4f levels, which are left out, can lie within the gap, and then take the place of a band edge.", "Spin–orbit coupling splits a degenerate valence top, and can make the holes' density-of-states mass lighter.", "Coordinates of k are in the reciprocal axes of the conventional cell.", "The remaining notes are on the crystal's structure and ground state.", "Pm and Tb are calculated as trivalent, with their 4f electrons held in the core, so those moments and levels are left out. Their PAW files are pslibrary's, regenerated with an added f projector that was set by agreement with VASP.", "The gap in r²SCAN+rVV10 is usually too narrow, but the 4f levels that are left out, above all Pr's and Tb's, can really lie inside a wide gap, and make the real one narrower still."], "values": {"electron_mass_mₑ": 0.55, "electron_masses_by_direction_mₑ": {"along b": 0.48, "at 3° from a": 0.5, "at 3° from the normal to the ab plane": 0.76}, "electron_density_of_states_mass_mₑ": 1.0, "effective_density_of_conduction_states_at_300_K_per_cm3": 2.6e+19, "conduction_bottom_at": "zone-boundary point k = (0.5, 0.5, −0.5)", "distance_to_the_next_conduction_band_eV": 0.02, "hole_mass_mₑ": 0.72, "hole_masses_by_direction_mₑ": {"along a": 0.53, "along b": 0.53, "normal to the ab plane": 2.8}, "hole_density_of_states_mass_mₑ": 1.4, "effective_density_of_valence_states_at_300_K_per_cm3": 4e+19, "valence_top_at": "Γ", "distance_to_the_next_valence_band_eV": 0.0}, "structure": {"cell": {"a": 7.334, "b": 4.233, "c": 7.948, "beta": 107.91}, "sites": [["K", "1a", 0, 0, 0], ["K", "1e", 0.5, 0.5, 0], ["Pm", "1f", 0, 0.5, 0.5], ["Tb", "1g", 0.5, 0, 0.5], ["Se", "2m", 0.2424, 0, 0.712], ["Se", "2n", 0.2683, 0.5, 0.2905]], "relaxed_in": "r²SCAN+rVV10", "starting_structure": "a calculated one from the Alexandria database"}, "ground_state": {"method": "r²SCAN+rVV10", "program": "our DFT code", "energy_above_hull_meV_per_atom": 2, "magnetic_order_without_4f_moments": "none"}, "notes_on_the_results": {"notes": ["The conduction band comes within 0.02 eV of its bottom at Γ too.", "Two bands meet at the valence top, to within 5 meV."]}, "run_times": {"this_property": ["Our DFT code, r²SCAN+rVV10 single point with band energies, 5 runs (8 atoms, 36 k-points): from 6 s (bands at 271 k-points) to 18 s (bands at 320 k-points) on 16 vCPUs, summing to 56 s.", "BoltzTraP2, band interpolation and Boltzmann transport (8 atoms, 5 bands, 577 irreducible k-points): 8 s on 4 vCPUs (AMD EPYC).", "Together these used 15 vCPU-minutes."]}}